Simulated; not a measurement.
{"formula": "AgRhS2", "space_group": "R3m", "property": "spin–orbit splittings at the band edges", "method": {"name": "r²SCAN with spin–orbit coupling", "program": "dft", "known_error": "In our tests on 11 semiconductors with no atom heavier than tellurium, r²SCAN's split-off energies were typically 5% under the measured ones (in Carrier and Wei, arXiv:cond-mat/0403409), while its gaps are usually too narrow, and its spin splittings have had only one test against measurement (Sakano et al., arXiv:1205.3005)."}, "notes": ["The bands, and so the gap, were made self-consistent with spin–orbit coupling, with no atom moved.", "Coordinates of k are in the reciprocal axes of the conventional cell.", "The remaining notes are on the crystal's structure and ground state.", "r²SCAN puts Cu's and Ag's filled d levels too high, so such a compound's gap is typically 0.6 to 1.1 eV too narrow, and can close."], "caution": "The crystal's structure or ground state is in some doubt; see the notes after the results.", "values": {"r²SCAN_gap_without_the_coupling_eV": 0.81, "r²SCAN_gap_with_the_coupling_eV": 0.8, "valence_top_at": "near k = (0.1, 0.1, 1.5)", "conduction_bottom_at": "near k = (0.28, 0, 0.86)", "valence_spin_splitting_meV": 9, "conduction_spin_splitting_meV": 13}, "structure": {"cell": {"a": 3.545, "c": 20.016}, "sites": [["Ag", "3a", 0, 0, 0], ["Rh", "3a", 0, 0, 0.1541], ["S", "3a", 0, 0, 0.4235], ["S", "3a", 0, 0, 0.8793]], "relaxed_in": "r²SCAN", "starting_structure": "a calculated one from the Alexandria database"}, "ground_state": {"method": "r²SCAN", "program": "dft", "energy_above_hull_meV_per_atom": 38, "magnetic_order": "none"}, "notes_on_the_results": {"notes": ["Without the coupling, neither edge is a threefold level that lies clear of the other bands, so no split-off energy is given.", "Spins at the valence edge: the band's two branches lie 9.2 meV apart. The edge is a valley away from the k-points at which time reversal makes them meet, so it has no linear coefficient.", "Spins at the conduction edge: the band's two branches lie 13 meV apart. The edge is a valley away from the k-points at which time reversal makes them meet, so it has no linear coefficient.", "The remaining notes are on the crystal's structure and ground state.", "The crystal lies 38 meV per atom above another structure of this formula, one from OQMD in space group P2_1/m."]}, "run_times": {"this_property": ["r²SCAN+SOC single point with band energies (4 atoms, 242 k-points, with a search for the band edges over many further k-points): 7 s on 16 vCPUs (AMD EPYC)."]}}